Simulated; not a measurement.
{"series": "Ti(C2H4)CpCl2* → TiCpCl2* + C2H4* (Cp is cyclopentadienyl, C5H5), on the clean faces of conductors", "what_changes": "the face", "about": "These values are gathered from the members' own records, and the series may have further members that aren't given here. A pair of members is compared in the methods that have both. The methods disagree on it if two put it in opposite orders, each by more than any stated margin, and it's otherwise too close to tell if one is within that margin. Signs are counted likewise. A percentage is null where the mean size is within the margin. Agreement between methods doesn't show that they're right.", "quantities": [{"quantity": "the reaction's energy, in eV", "methods_and_checks": ["Plane-wave PAW DFT. rev-vdW-DF2 made the structures and vibrations, from starts that learned potentials proposed, and r²SCAN+rVV10, optB88-vdW and RPBE are single points on those structures. optB88-vdW is close kin to rev-vdW-DF2, so their agreement shows little, and RPBE has no dispersion, so it binds large fragments too weakly. A star marks what is adsorbed. Each fragment is alone in its cell on a clean face, where a film that grows is crowded and rough. Energies are electronic, with no zero-point energy unless they say so. Against 9 binding energies of H, O and small molecules on Ru, Rh and Ir, derived from measurements, the mean absolute error was 0.33 eV (29% of the mean size) in rev-vdW-DF2, 0.49 (43%) in r²SCAN+rVV10, 0.33 (29%) in optB88-vdW and 0.29 (25%) in RPBE. In rev-vdW-DF2, all of them were too strong. RPBE's error is mostly that of NH₃ and two alkanes, which it binds too weakly or not at all. In rev-vdW-DF2, 7 differences between them of over 0.2 eV (0.61 on average) were 25% off, and 100% had the right sign. So rev-vdW-DF2 missed our pass mark (0.2 eV and 25%, with differences under 50% off and 85% right in sign). Trends between faces are barely tested. No measured case had a halogen, a precursor or a large ligand, or was on Mo or a compound. In all 26 whole reactions that were checked against tabulated enthalpies (of metal halides, carbonyls and RuO₄), all four methods put the way from the gaseous precursor to the film too far uphill, by a mean 1.6 to 1.9 eV a molecule (47% to 57% of the mean size). Their spread doesn't show this error, and how it's shared among the steps is unknown."], "members": [{"member": "Al₃Ti(110)", "note": "TiCpCl2* has a moment in r²SCAN+rVV10 that differs from rev-vdW-DF2's by over 2 μB, so that energy may include the slab's own magnetism.", "rev-vdW-DF2": -0.57, "r²SCAN+rVV10": -0.76, "optB88-vdW": -0.57, "RPBE": -0.79}, {"member": "γ-TiAl(110)", "note": "TiCpCl2* has a moment, but r²SCAN+rVV10 would make the whole slab a magnet. So that method ran without spin, and its energy includes rev-vdW-DF2's change with spin, of -0.02 eV. TiCpCl2* has a moment in RPBE that differs from rev-vdW-DF2's by over 2 μB, so that energy may include the slab's own magnetism.", "rev-vdW-DF2": -0.54, "r²SCAN+rVV10": -0.57, "optB88-vdW": -0.44, "RPBE": -0.44}], "agreement": {"margin": 0.05, "all methods but RPBE": {"on_each_member's_sign": {"agree": 2, "disagree": 0}, "on_each_pair's_order": {"agree": 0, "disagree": 0, "too_close_to_tell": 1}}, "all methods": {"on_each_member's_sign": {"agree": 2, "disagree": 0}, "on_each_pair's_order": {"agree": 0, "disagree": 0, "too_close_to_tell": 1}}, "r²SCAN+rVV10 against rev-vdW-DF2": {"on_each_member's_sign": {"agree": 2, "disagree": 0}, "on_each_pair's_order": {"agree": 0, "disagree": 0, "too_close_to_tell": 1}, "mean_difference": -0.11, "mean_absolute_difference_as_percent_of_the_mean_size": 19.8, "mean_absolute_difference_in_changes_between_members_as_percent_of_their_mean_size": null}, "optB88-vdW against rev-vdW-DF2": {"on_each_member's_sign": {"agree": 2, "disagree": 0}, "on_each_pair's_order": {"agree": 0, "disagree": 0, "too_close_to_tell": 1}, "mean_difference": 0.05, "mean_absolute_difference_as_percent_of_the_mean_size": 9.0, "mean_absolute_difference_in_changes_between_members_as_percent_of_their_mean_size": null}, "RPBE against rev-vdW-DF2": {"on_each_member's_sign": {"agree": 2, "disagree": 0}, "on_each_pair's_order": {"agree": 0, "disagree": 0, "too_close_to_tell": 1}, "mean_difference": -0.06, "mean_absolute_difference_as_percent_of_the_mean_size": 28.8, "mean_absolute_difference_in_changes_between_members_as_percent_of_their_mean_size": null}}}, {"quantity": "the barrier, as the rise from the reactants to the highest of them, the top and the products, in eV", "methods_and_checks": ["Plane-wave PAW DFT. rev-vdW-DF2 made the structures and vibrations, from starts that learned potentials proposed, and r²SCAN+rVV10, optB88-vdW and RPBE are single points on those structures. optB88-vdW is close kin to rev-vdW-DF2, so their agreement shows little, and RPBE has no dispersion, so it binds large fragments too weakly. A star marks what is adsorbed. Each fragment is alone in its cell on a clean face, where a film that grows is crowded and rough. Energies are electronic, with no zero-point energy unless they say so. Against 15 barriers of small molecules on Ru, Rh, Ir and NiAl, derived from measurements (three are those of functionals that match molecular beams, one of them RPBE), the mean absolute error was 0.41 eV (46% of the mean size) in rev-vdW-DF2, 0.50 (55%) in r²SCAN+rVV10, 0.35 (39%) in optB88-vdW and 0.16 (18%) in RPBE. On average rev-vdW-DF2 put the 7 from the gas 0.56 eV (77%) too low, the 5 splittings on the surface 0.29 eV (31%) too low and the 3 recombinations 0.28 eV (22%) too high. In rev-vdW-DF2, 29 differences between them of over 0.2 eV (0.87 on average) were 58% off, and 86% had the right sign. So rev-vdW-DF2 missed our pass mark (0.2 eV and 25%, with differences under 50% off and 85% right in sign). RPBE met it. Trends between faces are barely tested. No measured case had a halogen, a precursor or a large ligand, or was on Mo or a silicide. In all 26 whole reactions that were checked against tabulated enthalpies (of metal halides, carbonyls and RuO₄), all four methods put the way from the gaseous precursor to the film too far uphill, by a mean 1.6 to 1.9 eV a molecule (47% to 57% of the mean size). Their spread doesn't show this error, and how it's shared among the steps is unknown."], "members": [{"member": "Al₃Ti(110)", "note": "TiCpCl2* has a moment in r²SCAN+rVV10 that differs from rev-vdW-DF2's by over 2 μB, so that energy may include the slab's own magnetism.", "rev-vdW-DF2": 0.55, "r²SCAN+rVV10": 0.4, "optB88-vdW": 0.45, "RPBE": 0.0}, {"member": "γ-TiAl(110)", "note": "TiCpCl2* has a moment, but r²SCAN+rVV10 would make the whole slab a magnet. So that method ran without spin, and its energy includes rev-vdW-DF2's change with spin, of -0.02 eV. TiCpCl2* has a moment in RPBE that differs from rev-vdW-DF2's by over 2 μB, so that energy may include the slab's own magnetism.", "rev-vdW-DF2": 0.43, "r²SCAN+rVV10": 0.49, "optB88-vdW": 0.4, "RPBE": 0.23}], "agreement": {"margin": 0.05, "all methods but RPBE": {"on_each_member's_sign": {"agree": 2, "disagree": 0}, "on_each_pair's_order": {"agree": 0, "disagree": 1}}, "all methods": {"on_each_member's_sign": {"agree": 1, "disagree": 0, "too_close_to_tell": 1}, "on_each_pair's_order": {"agree": 0, "disagree": 1}}, "r²SCAN+rVV10 against rev-vdW-DF2": {"on_each_member's_sign": {"agree": 2, "disagree": 0}, "on_each_pair's_order": {"agree": 0, "disagree": 1}, "mean_difference": -0.045, "mean_absolute_difference_as_percent_of_the_mean_size": 21.4, "mean_absolute_difference_in_changes_between_members_as_percent_of_their_mean_size": 175.0}, "optB88-vdW against rev-vdW-DF2": {"on_each_member's_sign": {"agree": 2, "disagree": 0}, "on_each_pair's_order": {"agree": 0, "disagree": 0, "too_close_to_tell": 1}, "mean_difference": -0.065, "mean_absolute_difference_as_percent_of_the_mean_size": 13.3, "mean_absolute_difference_in_changes_between_members_as_percent_of_their_mean_size": 58.3}, "RPBE against rev-vdW-DF2": {"on_each_member's_sign": {"agree": 1, "disagree": 0, "too_close_to_tell": 1}, "on_each_pair's_order": {"agree": 0, "disagree": 1}, "mean_difference": -0.375, "mean_absolute_difference_as_percent_of_the_mean_size": 76.5, "mean_absolute_difference_in_changes_between_members_as_percent_of_their_mean_size": 291.7}}}]}